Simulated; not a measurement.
{"material": "amorphous SiO₂/largely crystalline HfO₂ with an oxide layer of 75% Be and 25% Ge", "family": "dipole layers between amorphous silica and largely crystalline hafnia", "design": {"dopant": "Be", "codopant": "Ge", "share": 25}, "added_cations_1e14_per_cm2": {"Be": 5.44, "Ge": 1.81}, "method": "Learned potentials made this structure. NEP89 quenched the two films, and PET-MAD relaxed them, and then, with every mass set to 25 u, melted the middle of the stack at 5000 K, held it at 3200 K for 4.5 ps, cooled it to 1400 K in 9 ps and then to 100 K, and relaxed it. r²SCAN at 500 eV (PAW, Γ point, dipole correction) then relaxed it for up to 12 steps, towards 0.12 eV/Å. Atoms tagged 0 stayed where the potentials put them, and those tagged 2 moved as one body. The undoped stacks' and crystalline oxides' values were calculated beforehand in the DFT code, with the same PAW files. A threshold shift is the vacuum step of a blank, which is the same stack with a layer of HfO₂, less this stack's.", "check_against_measurements": "This method missed its check: for six elements, differences between mean shifts were 0.32 V off, where 0.25 was allowed and predicting no change gives 0.44. That supports a large change's direction, and not its size. The other quantities are unchecked. No measured shift was compared for Be. No measured shift was compared for Ge.", "limits": "There is no silicon channel, gate metal or fixed charge, and the layer was put at the interface by hand. The potentials have no explicit long-range electrostatics. PET-MAD's energies favour large dipoles more than r²SCAN's do, so it probably exaggerates differences between layers. The slab's free faces can set its gap. The melt's height is fixed by an assumed volume for each oxide, which the added thickness mostly repeats.", "note": "This is one small glass. Its step scatters from glass to glass by 0.6 to 1.2 V, depending on the layer, so only the mean of many is a prediction. A state's shares are as the DFT code divides it among the atoms, and another division would give other shares.", "zero_of_the_shifts": "The blank only adds HfO₂ to HfO₂, which should shift nothing, yet its vacuum step lies 0.26 ± 0.05 V from that of the stack with no layer, for an unknown cause. So the zero of these shifts is unsure by about that much, and those from the blank were mostly more negative than the measured ones.", "threshold_shift_of_all_cells_V": {"mean": 0.095, "standard_error": 0.079, "cells": 124, "mean_from_the_stack_with_no_layer": 0.355}, "r2SCAN": {"vacuum_step_hafnia_less_silica_eV": -2.15, "slab_gap_eV": 4.103, "highest_filled_state_shares": {"O": 0.95, "Si": 0.03, "Hf": 0.0, "Be": 0.02, "Ge": 0.0}, "lowest_empty_state_shares": {"O": 0.4, "Si": 0.0, "Hf": 0.6, "Be": 0.0, "Ge": 0.0}, "threshold_shift_V": 1.174, "largest_force_left_eV_per_angstrom": 0.098, "dopants": {"Be": {"effective_coordination_number": 3.06, "oxygen_bond_angstrom": 1.575, "share_of_its_oxygens_on_Si": 0.27, "share_of_its_oxygens_on_Hf": 0.53}, "Ge": {"effective_coordination_number": 4.23, "oxygen_bond_angstrom": 1.787, "share_of_its_oxygens_on_Si": 0.22, "share_of_its_oxygens_on_Hf": 0.56}}, "Si_O_Si_bridges": 43, "oxygens_on_one_Si": 10, "O_O_bonds": 0}, "structure_from_the_learned_potentials": {"cell_angstrom": [10.5, 10.5, 28.0], "elements": "O O O O O O Si O Si Si Si O O O O O Si Si Si O O O O O O Si Si Si O O O Si O O O O Si O O O O Si O O O O Si Si O O Si Si O O Si O O O O O Si Si Si Si O O O Si O O O Si O O Hf O O Hf O Hf O O O Hf O Hf O O O O Hf O Hf Hf Hf Hf O O O O O O Hf O O O Hf O Hf O O O O Hf O O Hf Hf O O O Hf O O Hf O Hf O O O Hf Hf O O O Hf Hf O O O O Hf O O Be O O O Be Be Be O Be O O Be O Ge O Ge O O", "tags": "101110011011010001010010011000100001011110010000100011110011111001010101211122122221221112212111211211222111121122221212211221122111221221112221111111111111111111", "positions_angstrom": [[8.029, 2.142, 10.369], [5.072, 6.774, 6.495], [5.68, 6.114, 9.862], [7.618, 4.443, 11.296], [1.025, 8.495, 11.853], [7.881, 7.636, 6.158], [1.552, 8.604, 6.501], [3.282, 7.267, 10.267], [4.094, 5.914, 9.755], [4.148, 9.952, 6.333], [7.408, 9.794, 10.977], [3.803, 4.793, 10.913], [2.979, 3.093, 6.402], [4.007, 1.325, 12.624], [3.766, 5.393, 8.225], [9.77, 1.144, 8.59], [4.413, 2.364, 6.634], [4.806, 8.033, 13.462], [8.202, 1.289, 8.994], [6.578, 8.411, 10.899], [1.189, 4.68, 7.984], [5.832, 3.13, 6.326], [4.183, 9.198, 12.482], [2.469, 7.542, 7.365], [9.342, 5.638, 5.437], [1.834, 7.257, 11.134], [4.598, 0.11, 11.743], [9.357, 4.074, 5.884], [6.7, 7.83, 8.35], [0.802, 9.751, 7.364], [0.913, 6.664, 9.949], [0.252, 5.694, 8.845], [4.373, 0.968, 5.786], [9.897, 6.681, 7.845], [2.63, 5.498, 5.902], [8.274, 6.707, 10.228], [3.447, 0.871, 8.787], [9.34, 2.99, 12.649], [0.513, 9.925, 9.957], [6.506, 7.162, 16.871], [9.625, 5.617, 12.389], [7.42, 2.819, 6.606], [1.883, 1.278, 8.604], [3.876, 4.434, 13.569], [0.444, 3.66, 5.796], [4.423, 2.023, 8.222], [1.805, 4.212, 6.528], [0.62, 0.262, 8.603], [6.099, 8.613, 14.227], [3.784, 10.035, 7.926], [9.432, 7.019, 6.305], [6.34, 7.835, 6.772], [6.249, 0.198, 11.716], [9.828, 4.746, 9.801], [6.815, 7.234, 9.829], [2.256, 6.259, 12.384], [8.34, 2.939, 5.198], [7.462, 1.465, 7.539], [10.07, 4.498, 14.896], [3.894, 0.391, 10.29], [6.869, 2.015, 14.433], [8.893, 5.415, 10.973], [3.734, 5.523, 12.377], [3.541, 6.37, 6.95], [8.438, 3.956, 7.282], [7.63, 10.341, 9.468], [2.795, 9.296, 5.628], [7.912, 2.946, 11.783], [5.598, 9.187, 6.208], [8.905, 9.628, 11.647], [0.24, 7.899, 5.761], [0.069, 9.823, 11.516], [7.72, 3.081, 20.784], [1.275, 2.951, 13.627], [2.242, 6.529, 18.772], [4.909, 6.638, 12.598], [7.719, 10.082, 20.785], [3.881, 1.328, 21.281], [2.003, 5.075, 15.431], [1.215, 6.577, 22.376], [7.763, 1.33, 22.741], [10.247, 6.579, 20.982], [10.246, 3.078, 20.984], [7.465, 3.157, 18.712], [2.51, 4.827, 22.752], [1.216, 3.077, 22.377], [6.06, 9.872, 16.974], [1.059, 5.002, 18.323], [0.458, 9.943, 17.506], [7.763, 4.829, 22.74], [6.47, 3.076, 22.371], [3.616, 8.321, 19.194], [9.133, 4.828, 21.269], [2.392, 2.999, 18.593], [3.216, 2.532, 13.866], [7.387, 10.154, 18.637], [0.069, 1.327, 22.797], [3.304, 6.927, 17.098], [8.564, 8.292, 15.161], [5.323, 1.326, 22.802], [5.766, 0.907, 14.999], [6.334, 1.496, 18.368], [1.216, 10.076, 22.377], [0.069, 4.828, 22.798], [2.469, 6.581, 20.795], [4.138, 3.075, 17.561], [10.099, 4.515, 16.96], [8.807, 4.864, 19.131], [4.696, 1.19, 16.882], [10.246, 10.077, 20.986], [8.836, 6.193, 16.931], [3.55, 1.228, 19.086], [4.994, 10.077, 20.989], [6.47, 6.576, 22.37], [2.51, 1.33, 22.754], [5.322, 8.326, 22.802], [4.859, 8.326, 17.567], [9.133, 1.328, 21.269], [8.49, 10.483, 17.004], [2.468, 3.082, 20.794], [7.72, 6.581, 20.784], [7.582, 6.575, 18.622], [6.291, 4.785, 18.408], [2.511, 8.33, 22.751], [3.882, 8.327, 21.28], [1.069, 8.136, 18.913], [7.354, 9.9, 15.292], [5.323, 4.827, 22.802], [7.762, 8.329, 22.739], [1.092, 1.35, 19.002], [2.192, 10.067, 18.709], [10.106, 1.281, 17.599], [0.068, 8.326, 22.799], [4.994, 3.077, 20.989], [8.187, 1.059, 14.531], [6.47, 10.076, 22.371], [9.134, 8.327, 21.269], [3.612, 4.897, 19.094], [8.827, 1.292, 19.192], [8.902, 8.389, 18.954], [4.994, 6.576, 20.988], [3.881, 4.827, 21.281], [2.468, 10.083, 20.795], [3.277, 1.722, 15.584], [1.053, 4.217, 14.568], [6.539, 3.201, 15.462], [6.308, 8.329, 19.023], [3.571, 9.957, 17.192], [0.129, 2.053, 12.864], [6.146, 4.652, 15.33], [4.773, 4.507, 17.815], [0.412, 0.652, 12.354], [10.302, 8.74, 18.299], [6.781, 2.547, 12.886], [7.155, 5.581, 14.625], [9.531, 4.496, 13.394], [0.885, 2.83, 17.026], [3.465, 5.995, 15.55], [4.856, 5.098, 16.155], [7.762, 6.84, 15.584], [3.783, 7.502, 14.677], [8.809, 3.006, 17.219]]}, "structure_after_r2SCAN": {"cell_angstrom": [10.5, 10.5, 28.0], "elements": "O O O O O O Si O Si Si Si O O O O O Si Si Si O O O O O O Si Si Si O O O Si O O O O Si O O O O Si O O O O Si Si O O Si Si O O Si O O O O O Si Si Si Si O O O Si O O O Si O O Hf O O Hf O Hf O O O Hf O Hf O O O O Hf O Hf Hf Hf Hf O O O O O O Hf O O O Hf O Hf O O O O Hf O O Hf Hf O O O Hf O O Hf O Hf O O O Hf Hf O O O Hf Hf O O O O Hf O O Be O O O Be Be Be O Be O O Be O Ge O Ge O O", "tags": "101110011011010001010010011000100001011110010000100011110011111001010101211122122221221112212111211211222111121122221212211221122111221221112221111111111111111111", "positions_angstrom": [[8.015, 2.183, 10.322], [5.072, 6.774, 6.495], [5.705, 6.077, 9.814], [7.621, 4.48, 11.283], [1.029, 8.472, 11.838], [7.881, 7.636, 6.158], [1.552, 8.604, 6.501], [3.29, 7.259, 10.237], [4.117, 5.917, 9.716], [4.148, 9.952, 6.333], [7.388, 9.771, 10.962], [3.794, 4.761, 10.831], [2.979, 3.093, 6.402], [4.044, 1.405, 12.618], [3.766, 5.393, 8.225], [9.77, 1.144, 8.59], [4.413, 2.364, 6.634], [4.908, 7.998, 13.28], [8.202, 1.289, 8.994], [6.531, 8.404, 10.866], [1.189, 4.68, 7.984], [5.832, 3.13, 6.326], [4.168, 9.233, 12.487], [2.469, 7.542, 7.365], [9.342, 5.638, 5.437], [1.843, 7.254, 11.111], [4.593, 0.153, 11.746], [9.357, 4.074, 5.884], [6.7, 7.83, 8.35], [0.802, 9.751, 7.364], [0.921, 6.657, 9.942], [0.252, 5.694, 8.845], [4.373, 0.968, 5.786], [9.897, 6.681, 7.845], [2.63, 5.498, 5.902], [8.286, 6.737, 10.228], [3.447, 0.871, 8.787], [9.357, 3.007, 12.581], [0.486, 9.873, 9.923], [6.663, 6.866, 16.457], [9.649, 5.645, 12.371], [7.42, 2.819, 6.606], [1.883, 1.278, 8.604], [4.039, 4.532, 13.49], [0.444, 3.66, 5.796], [4.423, 2.023, 8.222], [1.805, 4.212, 6.528], [0.62, 0.262, 8.603], [6.294, 8.512, 13.868], [3.784, 10.035, 7.926], [9.432, 7.019, 6.305], [6.34, 7.835, 6.772], [6.244, 0.198, 11.695], [9.822, 4.754, 9.795], [6.817, 7.221, 9.816], [2.302, 6.261, 12.363], [8.34, 2.939, 5.198], [7.462, 1.465, 7.539], [10.179, 4.432, 14.804], [3.88, 0.409, 10.298], [7.002, 1.864, 14.3], [8.904, 5.442, 10.966], [3.776, 5.546, 12.244], [3.541, 6.37, 6.95], [8.438, 3.956, 7.282], [7.639, 10.343, 9.472], [2.795, 9.296, 5.628], [7.928, 2.974, 11.73], [5.598, 9.187, 6.208], [8.877, 9.55, 11.632], [0.24, 7.899, 5.761], [0.039, 9.768, 11.478], [7.802, 2.716, 20.402], [1.318, 2.814, 13.475], [2.348, 6.169, 18.407], [4.947, 6.66, 12.356], [7.802, 9.717, 20.403], [3.964, 0.963, 20.9], [2.324, 4.498, 15.25], [1.298, 6.212, 21.995], [7.846, 0.965, 22.36], [10.33, 6.214, 20.601], [10.33, 2.713, 20.603], [7.507, 2.768, 18.326], [2.593, 4.462, 22.371], [1.299, 2.712, 21.995], [6.14, 9.526, 16.612], [1.18, 4.586, 18.125], [0.534, 9.58, 17.15], [7.846, 4.464, 22.358], [6.553, 2.711, 21.99], [3.704, 7.948, 18.796], [9.216, 4.463, 20.887], [2.481, 2.665, 18.196], [3.231, 2.55, 13.913], [7.463, 9.758, 18.285], [0.152, 0.962, 22.416], [3.378, 6.509, 16.736], [8.743, 8.078, 14.826], [5.406, 0.961, 22.421], [5.89, 0.765, 14.822], [6.411, 1.099, 18.087], [1.299, 9.711, 21.996], [0.152, 4.463, 22.417], [2.552, 6.216, 20.414], [4.308, 2.747, 17.277], [10.121, 4.202, 16.872], [8.934, 4.488, 18.734], [4.753, 0.811, 16.648], [10.328, 9.712, 20.604], [8.989, 5.975, 16.674], [3.651, 0.828, 18.674], [5.077, 9.712, 20.608], [6.553, 6.211, 21.989], [2.593, 0.965, 22.372], [5.406, 7.961, 22.42], [4.91, 7.949, 17.096], [9.216, 0.962, 20.888], [8.584, 10.156, 16.683], [2.551, 2.717, 20.412], [7.803, 6.216, 20.402], [7.621, 6.254, 18.257], [6.41, 4.471, 18.116], [2.594, 7.964, 22.369], [3.965, 7.962, 20.898], [1.128, 7.737, 18.509], [7.513, 9.691, 14.968], [5.406, 4.462, 22.42], [7.845, 7.964, 22.357], [1.215, 0.993, 18.626], [2.265, 9.669, 18.322], [10.212, 0.934, 17.257], [0.152, 7.961, 22.417], [5.077, 2.712, 20.608], [8.304, 0.884, 14.25], [6.553, 9.711, 21.99], [9.216, 7.962, 20.887], [3.742, 4.567, 18.738], [8.92, 0.924, 18.838], [8.981, 8.075, 18.605], [5.077, 6.211, 20.606], [3.964, 4.462, 20.899], [2.551, 9.718, 20.413], [3.269, 1.409, 15.429], [1.09, 4.013, 14.46], [6.83, 2.997, 15.425], [6.361, 7.938, 18.631], [3.624, 9.553, 16.802], [0.123, 2.02, 12.744], [6.42, 4.42, 15.142], [4.901, 4.188, 17.515], [0.361, 0.608, 12.286], [10.372, 8.366, 17.909], [6.806, 2.535, 12.821], [7.459, 5.267, 14.34], [9.48, 4.519, 13.379], [0.94, 2.536, 16.705], [3.706, 5.615, 15.173], [5.08, 4.79, 15.898], [8.007, 6.605, 15.262], [4.136, 7.322, 14.625], [8.91, 2.618, 16.918]]}, "run_times": ["melt and quench of 2 cells with the learned potential PET-MAD, 64 runs (162 atoms): 2,275 to 5,627 s each on 4 vCPUs (AMD EPYC, Intel Xeon).", "r²SCAN relaxation, 128 runs (162 atoms): 109 to 960 s each on 16 vCPUs (AMD EPYC, Intel Xeon).", "HSE06 single point, 4 runs (162 atoms): 334 to 816 s each on 16 vCPUs (AMD EPYC, Intel Xeon)."]}